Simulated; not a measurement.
{"formula": "Ru2TiGe", "space_group": "Fm-3m", "property": "relaxed structure and ground state", "method": {"name": "vdW-DF-cx", "program": "VASP 6.6.1", "in_general": "The crystal is relaxed with density functional theory in VASP, a plane-wave PAW code, using vdW-DF-cx, a nonlocal van der Waals functional, with spin. DFT starts from a learned potential's guess (PET-MAD or PET-OMat) where that lies near the starting structure, and from the starting structure too where the guess goes far. A few collinear magnetic orders are tried wherever a moment survives, and the relaxation keeps the starting symmetry unless such an order lowers it. All this is at 0 K, for perfectly ordered crystals, without zero-point energy, spin–orbit coupling or a Hubbard U. VASP gives the energies, forces and stresses, and our own optimiser moves the atoms and the cell, with the stress corrected for the finite cutoff."}, "structure": {"cell": {"a": 6.021}, "sites": [["Ru", "8c", 0.25, 0.25, 0.25], ["Ti", "4a", 0, 0, 0], ["Ge", "4b", 0.5, 0.5, 0.5]], "relaxed_in": "vdW-DF-cx", "starting_structure": "a calculated one from the Materials Cloud three-dimensional crystals database, as copied in the data set Massive Atomic Diversity", "before_relaxation": {"space_group": "Fm-3m", "cell": {"a": 6.007}, "sites": [["Ru", "8c", 0.25, 0.25, 0.25], ["Ti", "4a", 0, 0, 0], ["Ge", "4b", 0.5, 0.5, 0.5]]}}, "values": {"volume_Å3_per_atom": 13.64, "density_g_per_cm3": 9.82, "formation_energy_eV_per_atom": -0.716, "band_gap_eV": 0.0, "magnetic_order": "none"}, "notes_on_the_results": {"notes": ["Relaxed Ru₂TiGe: space group Fm-3m, 4 atoms in the primitive cell, 13.64 Å³ per atom, 9.82 g/cm³", "Neighbours: Ru has 4 Ti at 2.61 Å, 4 Ge at 2.61 Å and 6 Ru at 3.01 Å. Ti has 8 Ru at 2.61 Å and 6 Ge at 3.01 Å. Ge has 8 Ru at 2.61 Å and 6 Ti at 3.01 Å.", "Formation energy: −0.716 eV per atom, from hcp Ru (space group P6_3/mmc), ω-Ti (space group P6/mmm; vdW-DF-cx puts this form 14 meV per atom lower than hcp Ti) and Ge (space group Fd-3m).", "Magnetism: no moments. No lower state came from starting with parallel spins.", "Band gap (vdW-DF-cx): none, as the valence and conduction bands overlap, by at least 0.17 eV. The density of states at the Fermi level, averaged over about 0.1 eV, is 0.03 per eV per atom."]}, "run_times": {"this_calculation": ["VASP, vdW-DF-cx single point, 3 runs (4 atoms, light settings): from 17 s (432 k-points) to 33 s (432 k-points, spin-polarised) on 16 vCPUs, summing to 77 s.", "The learned potential PET-OMat, finite-difference Hessian to precondition DFT's relaxation, 2 runs (4 atoms): 11 to 14 s each on 4 vCPUs (Intel Xeon).", "VASP, vdW-DF-cx relaxation, 2 runs (4 atoms, 3 steps): 57 s (7×7×7 k-mesh) and 2.0 min (2,000 k-points) on 16 vCPUs (AMD EPYC).", "VASP, vdW-DF-cx single point with band energies (4 atoms, 9×9×9 k-mesh, bands at 328 k-points): 73 s on 16 vCPUs (AMD EPYC).", "Together these used 89 vCPU-minutes."]}}